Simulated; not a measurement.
{"formula": "CaPd3O4", "space_group": "Pm-3n", "property": "optical response and colour of a metal", "method": {"name": "r²SCAN", "program": "dft", "known_error": "In our tests on 21 metals, its reflectance near 633 nm missed the measured one by 4 percentage points in the median, but by 19 to 28 in copper, TiN and AuAl₂, and in an earlier test by 38 in VN."}, "notes": ["The spectrum is that of independent particles, without local fields or spin–orbit coupling. The free electrons' damping isn't calculated, but taken as 0.1 eV. The transitions between bands are smeared by 0.1 eV, and their lifetimes, which would smooth peaks and dips, are left out.", "A reflectance is a flat surface's at normal incidence, and the colour is that of its mirror reflection in daylight. They and ε are means over polarisations. The film is free-standing and has that mean ε, and the sunlight is AM1.5G. The sphere is far smaller than the wavelength, and a value for a range is a mean over photon energy. The dip is the lowest clear local minimum from 390 to 750 nm, and its place is only rough."], "caution": "Some of these results are doubtful; see the notes after them.", "values": {"unscreened_plasma_energy_of_free_electrons_eV": null, "lowest_plasmon_eV": null, "interband_onset_eV": null, "reflectance_percent": {"450 nm": 33, "550 nm": 31, "633 nm": 47, "650 nm": 49}, "permittivity_at_633_nm": {"ε1": -0.73, "ε2": 13}, "dip_in_reflectance": {"wavelength_nm": 540, "reflectance_percent": 31}, "interband_ε2": {"0.5 eV": 19, "0.75 eV": 7.6, "1 eV": 6.7, "1.25 eV": 14, "1.5 eV": 12, "2 eV": 11, "3 eV": 9.1, "5 eV": 3.5}, "plasmonic_quality_−ε1/ε2_at_633_nm": 0.06, "colour_CIELAB": {"L*": 65, "a*": 11, "b*": 2, "C*": 11}, "sunlight_absorbed_by_an_opaque_piece_percent": 61, "daylight_through_a_10_nm_film_percent": 47, "absorption_of_a_small_sphere_in_water_um2_per_um3": {"400 to 700 nm": 18, "700 to 1350 nm": 4.8}, "mean_interband_ε2_from_800_to_2500_nm": 11}, "structure": {"cell": {"a": 5.762}, "sites": [["Ca", "2a", 0, 0, 0], ["Pd", "6c", 0.25, 0, 0.5], ["O", "8e", 0.25, 0.25, 0.25]], "relaxed_in": "r²SCAN", "starting_structure": "a measured one from the Crystallography Open Database"}, "ground_state": {"method": "r²SCAN", "program": "dft", "energy_above_hull_meV_per_atom": 0, "magnetic_order": "none"}, "notes_on_the_results": {"notes": ["In this method it is a semimetal, whose few free carriers depend on how the Fermi level is smeared. Their plasma energy comes out about 1.0 eV, which is too rough to count as a value, and the plasmon gets none either.", "Up to 8 eV, the mean ε₂ of the transitions between bands has local peaks of 17 at 1.8 eV, 9.3 at 3.0 eV and 5.2 at 5.7 eV. It is already over 1 at 0.3 eV, the lowest energy that is looked at, so no onset is given.", "Between 0.5 and 5 eV, a small sphere of it in water absorbs with its most prominent peak at 4.56 eV, where its cross-section for each volume is 49 μm² per μm³ and ε is 1.4 + 4.2i. The sphere's plasmon needs ε₁ near −3.5 and a small ε₂.", "The remaining notes are on the crystal's structure and ground state.", "The ground state's bands, in r²SCAN, touch or overlap only slightly, and that functional can close a real gap."]}, "run_times": {"this_property": ["r²SCAN single point with independent-particle optics (16 atoms, 500 k-points, 102 empty bands): 13 min on 4 vCPUs (AMD EPYC)."]}}